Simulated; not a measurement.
{"formula": "Sc4ZrAl2", "space_group": "R-3m", "property": "magnetic ground state among collinear orders", "method": {"name": "r²SCAN", "program": "dft", "known_error": "On metals with no moment on V to Ni or in an f shell in our tests, it told rightly whether a magnet has a net moment or is an antiferromagnet in 4 of 7, gave moments to 7 of 18 that have no magnetic order, and made weak magnets' moments several times too large. Its competing phases and elements may have used any of our builds. Put on one zero, their energies agreed within 0.13 meV per atom in nine of ten, but about one magnetic run in fifty ended in another state."}, "notes": ["The moments are spins alone, and a site's is that within a sphere whose radius is about 0.4 of its atom's shortest bond.", "A label such as Sc1 counts that element's sites, in the structure's order."], "caution": "Some of these results are doubtful; see the notes after them.", "structure": {"cell": {"a": 4.88, "c": 22.071}, "sites": [["Sc", "6c", 0, 0, 0.1353], ["Sc", "6c", 0, 0, 0.4085], ["Zr", "3a", 0, 0, 0], ["Al", "6c", 0, 0, 0.2709]], "relaxed_in": "r²SCAN", "starting_structure": "a calculated one from the Alexandria database"}, "values": {"magnetic_order": "antiferromagnetic", "kind_of_order_is_decided_in_this_method": false, "net_moment_μB_per_formula_unit": 0.0, "site_moments_μB": {"Sc1": [0.23, -0.23], "Sc2": [0.08, -0.08]}, "list_of_orders": [{"order": "the ground state's order (spins opposed in all of the Sc1–Sc1 pairs at 5.95 Å)", "energy_meV_per_magnetic_atom": -0.7}, {"order": "no moments", "energy_meV_per_magnetic_atom": 0}]}, "ground_state": {"method": "r²SCAN", "program": "dft", "energy_above_hull_meV_per_atom": 79}, "notes_on_the_results": {"notes": ["By their coarse meshes of k-points, the list's energies can be several meV off.", "The magnetic order is undecided, since the lowest states are too close to rank with confidence. The values are for one of them. Spins are parallel out to 5.80 Å, and opposed in all of the Sc1–Sc1 pairs at 5.97 Å and in none at 7.58 Å. The spins form (001) layers 1.4 to 6.0 Å apart, two up and two down. Only some starts reach its moments, and DFT often gives such a metal moments that the real one lacks, so this one's may not be real.", "This is the lowest state found from ten collinear starts. The list's distances and energies, per magnetic atom, are from rougher runs with fewer k-points, on the structure relaxed from parallel spins. With the two compared states relaxed and with the full k-points, this state lies 1.4 meV per magnetic atom below the state without moments. The atoms that count as magnetic here are half of the Sc."]}}